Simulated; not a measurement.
{"formula": "NbPd8", "space_group": "I4/mmm", "property": "phonon-limited electrical resistivity", "method": {"name": "Harmonic phonons and their coupling to the electrons by linear response in r²SCAN, without spin–orbit coupling, and then the Boltzmann equation, whose result our own script scales to the converged plasma energy", "program": "dft", "known_error": "In our tests it gave 0.35 to 1.6 times the measured resistivities of 37 compounds, and typically 0.85 times."}, "notes": ["Its metals are perfectly ordered here, and a real alloy of them may not be. The resistivity is the ordered model's. Scattering by disorder is left out, and can far outweigh the phonons', so the disordered alloy's may be many times higher.", "The mesh of phonons stands for a supercell 12 Å wide. The electrons' smearing of 0.4 eV, with which the phonons were calculated, can hide a weak charge-density wave. For the sums over the Fermi surface, the phonons and their coupling were interpolated onto a much denser mesh.", "The resistivity that is given without an axis is the inverse of the conductivity's mean over directions, the mean free path is a mean too, and the plasma energy a root mean square.", "In our tests on 20 superconductors, λ in r²SCAN was typically 1.5 times the value inferred from experiment."], "caution": "Some of these results are doubtful; see the notes after them.", "structure": {"cell": {"a": 8.295, "c": 3.938}, "sites": [["Nb", "2a", 0, 0, 0], ["Pd", "8h", 0.3362, 0.3362, 0], ["Pd", "8i", 0.3294, 0, 0]], "relaxed_in": "r²SCAN", "starting_structure": "a calculated one from the Open Quantum Materials Database"}, "values": {"resistivity_300K_microohm_cm": 8.6, "resistivity_by_axis_300K_microohm_cm": {"a": 8.0, "c": 9.9}, "resistivity_rise_300K_percent_per_K": 0.36, "resistivity_77K_microohm_cm": 1.4, "resistivity_of_8nm_wire_along_best_of_three_axes_300K_microohm_cm": 20, "current_weighted_mean_free_path_300K_nm": 16, "drude_lifetime_300K_fs": 24, "electronic_thermal_conductivity_by_wiedemann_franz_300K_W_per_m_K": 86, "plasma_energy_eV": 4.8, "plasma_energy_by_axis_eV": {"a": 5.0, "c": 4.5}, "root_mean_square_fermi_speed_1e6_m_per_s": 0.46, "states_of_both_spins_at_fermi_level_per_eV_per_atom": 0.62, "electron_phonon_coupling_lambda": 0.17, "transport_electron_phonon_coupling": 0.17, "phonon_energy_below_which_half_of_the_transport_coupling_lies_meV": 16, "phonon_energy_below_which_half_of_the_resistivity_at_77K_lies_meV": 14}, "ground_state": {"method": "r²SCAN", "program": "dft", "energy_above_hull_meV_per_atom": 0, "magnetic_order": "none"}, "notes_on_the_results": {"notes": ["In μΩ cm, the resistivity is 1207 times the transport coupling, λ_tr, over the square of the plasma energy in eV, times 0.97 for how fully 300 K excites the phonons, and times 0.98 for the rest: the current favours the states that scatter least, and the bands change within kT of the Fermi level. The rise with temperature and the value at 77 K are by Ziman's formula, which at 77 K lay 10 to 80% above the full Boltzmann equation in our tests.", "The wire is a square one along a, the best of three directions at right angles, whose walls scatter every electron diffusely. Wires in other directions may differ: in our two tests on cubic metals, they gave up to 7% more in NiAl, and about twice as much in ReO₃.", "The mean free path isn't scaled to the converged plasma energy, and its convergence with the mesh for the Fermi surface wasn't checked. With an eighth of the points on the mesh for the Fermi surface, the resistivity comes out within 1%, and the wire's differs by under 1%. The full mesh's density of states is within 3% of the converged one. The phonons' own mesh wasn't refined. The phonons were calculated directly at none of the wavevectors that would double the primitive cell, so an instability there could be missed."]}, "run_times": {"this_property": ["r²SCAN single point, 2 runs (9 atoms): 8 s (81 k-points) and 23 s (648 k-points) on 4 vCPUs (Intel Xeon).", "r²SCAN relaxation (9 atoms, 320 k-points, 2 steps): 17 s on 4 vCPUs (Intel Xeon).", "r²SCAN DFPT electron–phonon coupling with its ground state, Boltzmann resistivity and Eliashberg equations (9 atoms, 9×9×9 k-mesh, 3×3×3 q-mesh, 22×22×22 fine k- and q-mesh): 98 min on 60 vCPUs (Intel Xeon).", "Together these used 98 vCPU-hours."]}}